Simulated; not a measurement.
{"formula": "SrPbCdO2Br2", "space_group": "Cm", "property": "band gap under pressure", "method": {"name": "r²SCAN, from cells of slightly less and more volume with the shape and atoms relaxed, at 0 K", "program": "dft", "known_error": "In our tests of r²SCAN on nine mostly stiff crystals without moments, the gap's dE/d ln V was on average 1.0 eV from the measured one and its dE/dP 7 meV per GPa, though a soft crystal's error per GPa can be many times that."}, "notes": ["The slopes leave out spin–orbit coupling, which can change them.", "The remaining notes are on the crystal's structure and ground state.", "The gap in r²SCAN is typically 20 to 30% too narrow, by our tests.", "With spin–orbit coupling a gap in r²SCAN is usually too narrow, so it needn't be nearer the real one than the gap without."], "caution": "Some of these results are doubtful; see the notes after them.", "values": {"gap_slope_with_pressure_meV_per_GPa": -7.5, "gap_slope_with_log_volume_eV": 0.29, "least_direct_gap_slope_with_log_volume_eV": 0.0, "hydrostatic_bulk_modulus_GPa": 38.5}, "structure": {"cell": {"a": 12.333, "b": 3.977, "c": 7.839, "beta": 122.19}, "sites": [["Sr", "2a", 0, 0, 0], ["Pb", "2a", 0.3858, 0, 0.5397], ["Cd", "2a", 0.1883, 0, 0.7487], ["O", "2a", 0.0013, 0, 0.6858], ["O", "2a", 0.3778, 0, 0.8226], ["Br", "2a", 0.6084, 0, 0.3999], ["Br", "2a", 0.7472, 0, 0.0646]], "relaxed_in": "r²SCAN", "starting_structure": "a calculated one from the Open Quantum Materials Database"}, "ground_state": {"method": "r²SCAN", "program": "dft", "energy_above_hull_meV_per_atom": 0, "band_gap_eV": 3.26, "band_gap_with_spin_orbit_eV": 3.0, "magnetic_order": "none"}, "notes_on_the_results": {"notes": ["With 2% less and more volume (steps of 0.02 in ln V), and the shape and atoms relaxed, the pressure changes by +0.81 and −0.73 GPa, which is a bulk modulus of 38.5 GPa. Each 1% of volume changes a by 0.22%, b by 0.28% and c by 0.31%, and the angles too.", "The r²SCAN gap changes by −7 meV when squeezed and by +5 meV when stretched, so dE/d ln V is 0.29 eV and dE/dP is −7.5 meV per GPa.", "The least direct gap changes by 0 meV when squeezed and by 0 meV when stretched, so its dE/d ln V is 0.00 eV and its dE/dP is 0.1 meV per GPa.", "A slope of under 1 eV in the volume is within the method's error, so even its sign is unsure."]}, "run_times": {"this_property": ["r²SCAN relaxation in a fixed cell, 9 runs (7 atoms, 240 k-points): from 13 s (1 step) to 57 s (5 steps) on 16 vCPUs (Intel Xeon), summing to 3.6 min.", "r²SCAN single point with band energies, 3 runs (7 atoms, 60 k-points): from 25 s (bands at 75 k-points) to 26 s (bands at 65 k-points) on 4 vCPUs (Intel Xeon), summing to 76 s.", "Together these used 62 vCPU-minutes."]}}